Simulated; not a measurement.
{"material": "amorphous SiO₂/largely crystalline HfO₂ with an oxide layer of 50% W and 50% Yb, at 10.9×10¹⁴ cations/cm²", "family": "thinner and thicker dipole layers between amorphous silica and largely crystalline hafnia", "design": {"dopant": "Yb", "codopant": "W", "share": 50, "cations": 12}, "added_cations_1e14_per_cm2": {"W": 5.44, "Yb": 5.44}, "method": "Learned potentials made this structure. NEP89 quenched the two films, and PET-MAD relaxed them, and then, with every mass set to 25 u, melted the middle of the stack at 5000 K, held it at 3200 K for 4.5 ps, cooled it to 1400 K in 9 ps and then to 100 K, and relaxed it. r²SCAN in VASP at 420 eV (PAW, Γ point, dipole correction) then relaxed it for up to 12 steps, towards 0.12 eV/Å. Atoms tagged 0 stayed where the potentials put them, and those tagged 2 moved as one body. A threshold shift is the vacuum step of a blank, which is the same stack with a layer of HfO₂, less this stack's. The learned potential is poor for open 4f shells, so it melted Lu in place of Yb, and only the DFT relaxation tells the two apart. There Yb is trivalent, with its 4f electrons held in the core, so their levels are left out of the gap. Our DFT code has no PAW file of Eu, Gd or Yb with 4f in the core, so VASP calculated these cells. The undoped ones are our DFT code's. The blank's layer has as many cations as this one. What HSE06 adds to the blank is taken from a blank with eight. No cell was tested for whether bonds still join the silica to the hafnia.", "check_against_measurements": "At this dose the method failed its check. With La, Al and Y, mean shifts from the blank were 0.37 V off, where predicting no shift gives 0.29, though the three came out in the measured order. From the stack with no layer, which wasn't the check's zero, they were 0.20 V off. The measured values were interpolated or scaled from other doses, and the other elements and quantities are unchecked at this one. No measured shift was compared for W. No measured shift was compared for Yb.", "limits": "There is no silicon channel, gate metal or fixed charge, and the layer was put at the interface by hand. The potentials have no explicit long-range electrostatics. PET-MAD's energies favour large dipoles more than r²SCAN's do, so it probably exaggerates differences between layers. The slab's free faces can set its gap. The melt's height is fixed by an assumed volume for each oxide, which the added thickness mostly repeats.", "note": "This is one small glass. Its step scatters from glass to glass by 0.6 to 1.2 V, depending on the layer, so only the mean of many is a prediction. A state's shares are of its weight inside VASP's PAW spheres, and another division would give other shares.", "zero_of_the_shifts": "The blank only adds HfO₂ to HfO₂, which should shift nothing, yet its vacuum step lies 0.41 ± 0.05 V from that of the stack with no layer, for an unknown cause. So the zero of these shifts is unsure by about that much, and those from the blank were mostly more negative than the measured ones. This layer's mean shift is negative from the blank and positive from the stack with no layer, so the calculation doesn't show which way it moves a threshold.", "threshold_shift_of_all_cells_V": {"mean": -0.281, "standard_error": 0.092, "cells": 128, "mean_from_the_stack_with_no_layer": 0.129}, "r2SCAN": {"vacuum_step_hafnia_less_silica_eV": -2.34, "slab_gap_eV": 2.263, "highest_filled_state_shares": {"O": 0.95, "Si": 0.01, "Hf": 0.0, "Yb": 0.04, "W": 0.01}, "lowest_empty_state_shares": {"O": 0.2, "Si": 0.01, "Hf": 0.04, "Yb": 0.05, "W": 0.7}, "threshold_shift_V": 0.872, "largest_force_left_eV_per_angstrom": 0.154, "dopants": {"W": {"effective_coordination_number": 4.42, "oxygen_bond_angstrom": 1.83, "share_of_its_oxygens_on_Si": 0.18, "share_of_its_oxygens_on_Hf": 0.5}, "Yb": {"effective_coordination_number": 5.26, "oxygen_bond_angstrom": 2.175, "share_of_its_oxygens_on_Si": 0.33, "share_of_its_oxygens_on_Hf": 0.4}}, "Si_O_Si_bridges": 39, "oxygens_on_one_Si": 18, "O_O_bonds": 0}, "structure_from_the_learned_potentials": {"cell_angstrom": [10.5, 10.5, 32.0], "elements": "O O Si O O O O O O O Si O O O Si Si O O Si Si O O Si Si O O Si O Si Si O Si Si Si Si Si O Si Si O Si O Si O O O O O Si O O O O O O Si O O O O O O O Si O O Si O O O O O O Hf Hf Hf O O O Hf O O O O O Hf O O O Hf Hf Hf O O O Hf O O O O O Hf O O O O O O O Hf O O O O Hf O Hf O O Hf Hf O O O Hf O O O O O Hf O Hf Hf Hf Hf O Hf O O O Hf O Hf Yb O O O O W O O O W O O O O O Yb Yb O W O O O Yb O O O O O O W Yb O W O Yb O O O W", "tags": "101000101101001011110110100000111000111111111010111100001000001000010111221122212111221111121222212112122121221211111212211122222221111211122221111111111111111111111111111111111111111", "positions_angstrom": [[8.446, 8.37, 10.271], [10.096, 2.97, 6.249], [1.362, 9.577, 11.376], [10.276, 7.886, 8.373], [8.275, 9.634, 7.729], [0.673, 5.413, 7.491], [6.818, 6.224, 10.782], [6.567, 9.819, 5.584], [9.285, 5.808, 10.178], [9.062, 0.842, 12.098], [7.968, 6.648, 6.598], [2.864, 9.062, 11.67], [10.433, 0.871, 7.794], [6.603, 4.826, 8.59], [3.165, 0.725, 17.588], [10.237, 1.318, 6.239], [8.819, 1.931, 14.349], [10.34, 10.281, 14.396], [4.914, 2.944, 12.036], [0.355, 4.189, 12.731], [8.426, 7.992, 5.742], [2.714, 4.292, 9.926], [2.302, 5.556, 10.865], [3.906, 7.888, 8.148], [1.241, 0.516, 12.18], [9.047, 0.356, 5.615], [1.273, 0.52, 8.625], [5.052, 3.951, 6.769], [8.095, 9.594, 6.116], [8.754, 8.41, 8.681], [1.282, 6.385, 9.931], [4.022, 8.067, 11.149], [3.108, 2.728, 9.86], [2.573, 0.771, 6.085], [4.541, 2.48, 7.22], [5.128, 10.182, 6.25], [1.157, 7.482, 14.71], [7.384, 7.629, 16.628], [8.306, 6.874, 10.948], [8.6, 6.847, 12.52], [6.573, 4.731, 10.209], [5.411, 8.31, 11.912], [6.134, 8.334, 13.375], [1.644, 5.079, 12.279], [9.811, 4.888, 13.696], [2.347, 10.496, 7.521], [3.563, 2.322, 11.374], [4.578, 6.407, 8.0], [9.297, 4.178, 10.155], [10.294, 3.619, 11.282], [3.549, 6.512, 11.251], [5.314, 4.142, 11.01], [7.896, 7.128, 8.167], [5.435, 1.147, 6.931], [3.135, 2.264, 6.424], [9.962, 4.317, 7.212], [6.014, 1.859, 12.292], [4.354, 2.448, 8.826], [2.32, 7.533, 7.91], [6.473, 6.124, 6.241], [8.878, 5.3, 6.488], [1.109, 0.936, 5.404], [4.225, 8.471, 9.598], [0.96, 6.769, 8.385], [9.624, 3.639, 8.658], [4.681, 8.892, 7.135], [5.628, 5.337, 7.392], [1.844, 1.87, 9.34], [3.78, 10.468, 5.326], [0.276, 8.589, 11.963], [6.438, 8.912, 16.629], [1.091, 9.929, 9.795], [5.632, 5.652, 24.664], [6.886, 2.15, 26.245], [8.331, 2.108, 16.283], [6.051, 1.566, 22.556], [8.355, 5.654, 24.85], [5.632, 2.151, 24.663], [5.594, 0.401, 26.62], [2.988, 7.593, 21.405], [5.593, 7.407, 26.62], [4.039, 1.476, 14.94], [8.448, 7.197, 15.498], [1.198, 6.035, 20.666], [0.34, 3.903, 26.612], [9.471, 7.402, 25.138], [9.801, 4.076, 23.016], [9.67, 7.406, 22.873], [1.754, 4.082, 22.116], [9.86, 2.184, 22.266], [2.83, 2.247, 22.396], [6.889, 9.149, 26.245], [9.739, 9.601, 19.847], [3.107, 2.153, 24.86], [5.635, 9.147, 24.662], [9.469, 3.902, 25.137], [0.34, 0.402, 26.612], [7.751, 2.574, 22.35], [8.356, 9.151, 24.852], [3.249, 2.871, 20.492], [4.142, 0.859, 22.963], [4.219, 7.405, 25.15], [5.138, 3.788, 16.498], [8.036, 7.4, 26.668], [2.781, 3.902, 26.672], [3.827, 5.661, 20.946], [5.593, 3.905, 26.62], [3.396, 6.99, 16.779], [8.034, 3.902, 26.664], [1.632, 9.151, 26.245], [5.7, 4.752, 18.945], [0.339, 7.402, 26.612], [2.874, 7.633, 19.312], [0.885, 3.716, 19.288], [5.295, 5.419, 22.396], [5.629, 7.455, 19.844], [0.477, 5.749, 22.601], [0.383, 5.646, 24.656], [8.521, 0.381, 17.563], [1.633, 5.65, 26.244], [6.888, 5.652, 26.245], [5.881, 2.299, 20.622], [1.195, 1.288, 22.066], [8.401, 4.984, 18.81], [9.47, 0.403, 25.139], [3.104, 9.155, 24.859], [2.78, 0.403, 26.674], [3.105, 5.654, 24.858], [0.379, 2.15, 24.658], [8.036, 0.401, 26.667], [4.221, 0.403, 25.151], [1.382, 8.921, 21.228], [0.096, 9.152, 22.634], [5.16, 10.303, 15.917], [5.764, 8.836, 21.324], [4.221, 3.905, 25.148], [10.148, 2.439, 16.75], [4.404, 6.515, 18.62], [9.346, 2.566, 20.431], [0.382, 9.148, 24.657], [8.353, 2.152, 24.851], [1.634, 2.152, 26.244], [2.779, 7.402, 26.673], [7.568, 3.427, 20.491], [9.751, 8.268, 13.695], [3.983, 9.347, 21.128], [4.83, 7.392, 22.662], [7.801, 3.733, 10.589], [4.807, 0.824, 17.876], [10.355, 1.145, 13.247], [0.77, 2.766, 13.479], [5.281, 9.52, 14.134], [6.906, 9.826, 19.722], [1.618, 7.205, 16.381], [6.409, 6.373, 17.126], [6.673, 1.079, 15.521], [0.751, 8.46, 17.299], [3.171, 10.027, 16.511], [8.352, 7.945, 17.978], [1.4, 9.232, 19.166], [7.227, 0.701, 13.424], [6.698, 10.301, 22.304], [7.118, 4.642, 17.699], [7.103, 2.807, 18.152], [3.134, 4.79, 18.622], [6.175, 6.88, 14.045], [4.713, 2.782, 18.762], [2.246, 0.521, 18.865], [9.478, 0.268, 22.985], [6.948, 5.047, 21.508], [2.951, 2.326, 17.197], [7.801, 4.192, 16.008], [4.408, 3.727, 23.017], [2.154, 4.467, 20.207], [7.871, 5.605, 14.165], [2.47, 4.04, 15.304], [4.025, 3.216, 15.201], [7.612, 9.092, 13.344], [1.215, 3.627, 17.106], [1.886, 7.129, 23.012], [4.634, 3.715, 13.525], [0.796, 5.732, 16.886], [8.342, 9.603, 18.751]]}, "structure_after_r2SCAN": {"cell_angstrom": [10.5, 10.5, 32.0], "elements": "O O Si O O O O O O O Si O O O Si Si O O Si Si O O Si Si O O Si O Si Si O Si Si Si Si Si O Si Si O Si O Si O O O O O Si O O O O O O Si O O O O O O O Si O O Si O O O O O O Hf Hf Hf O O O Hf O O O O O Hf O O O Hf Hf Hf O O O Hf O O O O O Hf O O O O O O O Hf O O O O Hf O Hf O O Hf Hf O O O Hf O O O O O Hf O Hf Hf Hf Hf O Hf O O O Hf O Hf Yb O O O O W O O O W O O O O O Yb Yb O W O O O Yb O O O O O O W Yb O W O Yb O O O W", "tags": "101000101101001011110110100000111000111111111010111100001000001000010111221122212111221111121222212112122121221211111212211122222221111211122221111111111111111111111111111111111111111", "positions_angstrom": [[8.44, 8.374, 10.269], [10.096, 2.97, 6.249], [1.366, 9.594, 11.375], [10.276, 7.886, 8.373], [8.275, 9.634, 7.729], [0.673, 5.413, 7.491], [6.814, 6.231, 10.787], [6.567, 9.819, 5.584], [9.283, 5.805, 10.202], [9.042, 0.898, 12.069], [7.968, 6.648, 6.598], [2.861, 9.067, 11.68], [10.433, 0.871, 7.794], [6.603, 4.826, 8.59], [3.116, 0.818, 17.511], [10.237, 1.318, 6.239], [8.808, 1.984, 14.35], [10.31, 10.327, 14.387], [4.87, 3.012, 12.04], [0.354, 4.219, 12.732], [8.426, 7.992, 5.742], [2.714, 4.303, 9.915], [2.306, 5.567, 10.852], [3.906, 7.888, 8.148], [1.244, 0.545, 12.17], [9.047, 0.356, 5.615], [1.273, 0.52, 8.625], [5.052, 3.951, 6.769], [8.095, 9.594, 6.116], [8.754, 8.41, 8.681], [1.274, 6.396, 9.937], [4.022, 8.078, 11.146], [3.102, 2.735, 9.847], [2.573, 0.771, 6.085], [4.541, 2.48, 7.22], [5.128, 10.182, 6.25], [1.138, 7.564, 14.67], [7.338, 7.713, 16.578], [8.3, 6.884, 10.944], [8.572, 6.89, 12.523], [6.567, 4.74, 10.203], [5.408, 8.329, 11.915], [6.127, 8.405, 13.372], [1.651, 5.083, 12.269], [9.796, 4.93, 13.683], [2.347, 10.496, 7.521], [3.554, 2.338, 11.369], [4.578, 6.407, 8.0], [9.292, 4.174, 10.157], [10.281, 3.614, 11.3], [3.554, 6.523, 11.239], [5.294, 4.174, 10.995], [7.896, 7.128, 8.167], [5.435, 1.147, 6.931], [3.135, 2.264, 6.424], [9.962, 4.317, 7.212], [5.998, 1.984, 12.391], [4.354, 2.448, 8.826], [2.32, 7.533, 7.91], [6.473, 6.124, 6.241], [8.878, 5.3, 6.488], [1.109, 0.936, 5.404], [4.227, 8.48, 9.598], [0.96, 6.769, 8.385], [9.624, 3.639, 8.658], [4.681, 8.892, 7.135], [5.628, 5.337, 7.392], [1.837, 1.876, 9.337], [3.78, 10.468, 5.326], [0.272, 8.622, 11.974], [6.414, 9.021, 16.587], [1.1, 9.93, 9.798], [5.534, 5.714, 24.588], [6.789, 2.212, 26.17], [8.288, 2.191, 16.244], [5.901, 1.699, 22.481], [8.258, 5.716, 24.775], [5.535, 2.213, 24.588], [5.497, 0.463, 26.544], [2.89, 7.759, 21.386], [5.496, 7.469, 26.544], [3.986, 1.578, 14.912], [8.432, 7.255, 15.483], [1.011, 6.126, 20.618], [0.242, 3.965, 26.536], [9.374, 7.464, 25.063], [9.711, 4.128, 22.939], [9.516, 7.442, 22.824], [1.743, 4.275, 22.15], [9.677, 2.223, 22.204], [2.702, 2.38, 22.344], [6.791, 9.211, 26.17], [9.639, 9.656, 19.837], [3.01, 2.215, 24.784], [5.538, 9.21, 24.586], [9.372, 3.964, 25.062], [0.243, 0.464, 26.537], [7.598, 2.696, 22.311], [8.259, 9.214, 24.776], [3.14, 3.001, 20.462], [4.0, 0.978, 22.893], [4.122, 7.467, 25.074], [5.098, 3.914, 16.46], [7.939, 7.463, 26.593], [2.684, 3.965, 26.596], [3.697, 5.802, 20.89], [5.496, 3.967, 26.545], [3.355, 7.104, 16.801], [7.937, 3.964, 26.588], [1.534, 9.213, 26.17], [5.527, 4.864, 18.901], [0.242, 7.464, 26.537], [2.758, 7.772, 19.327], [0.771, 3.772, 19.289], [5.162, 5.513, 22.328], [5.497, 7.552, 19.878], [0.355, 5.807, 22.546], [0.285, 5.708, 24.58], [8.418, 0.488, 17.551], [1.536, 5.712, 26.168], [6.791, 5.714, 26.169], [5.749, 2.418, 20.568], [1.049, 1.534, 21.946], [8.243, 5.062, 18.816], [9.372, 0.465, 25.064], [3.007, 9.217, 24.784], [2.683, 0.465, 26.599], [3.008, 5.716, 24.782], [0.282, 2.212, 24.582], [7.938, 0.463, 26.591], [4.123, 0.465, 25.075], [1.349, 9.129, 21.2], [0.011, 9.134, 22.573], [5.129, 10.409, 15.869], [5.699, 8.918, 21.359], [4.124, 3.967, 25.073], [10.074, 2.541, 16.787], [4.283, 6.629, 18.647], [9.172, 2.605, 20.377], [0.284, 9.21, 24.582], [8.255, 2.214, 24.776], [1.536, 2.214, 26.168], [2.682, 7.465, 26.597], [7.439, 3.526, 20.432], [9.714, 8.324, 13.677], [3.939, 9.461, 21.144], [4.677, 7.466, 22.679], [7.791, 3.74, 10.596], [4.751, 0.935, 17.81], [10.352, 1.19, 13.22], [0.775, 2.808, 13.501], [5.283, 9.624, 14.098], [6.806, 9.866, 19.736], [1.57, 7.302, 16.36], [6.348, 6.471, 17.086], [6.625, 1.184, 15.492], [0.69, 8.577, 17.258], [3.133, 10.117, 16.441], [8.279, 8.012, 17.954], [1.285, 9.38, 19.126], [7.23, 0.76, 13.406], [6.581, 10.444, 22.279], [6.973, 4.72, 17.65], [6.954, 2.9, 18.171], [2.97, 4.932, 18.582], [6.17, 6.972, 14.092], [4.594, 2.872, 18.73], [2.2, 0.631, 18.794], [9.438, 0.29, 22.93], [6.806, 5.143, 21.466], [2.893, 2.435, 17.151], [7.751, 4.26, 15.999], [4.347, 3.8, 22.957], [2.039, 4.592, 20.18], [7.856, 5.658, 14.132], [2.383, 4.16, 15.291], [3.95, 3.327, 15.177], [7.608, 9.148, 13.349], [1.149, 3.736, 17.094], [1.666, 7.326, 22.938], [4.534, 3.83, 13.492], [0.72, 5.832, 16.872], [8.234, 9.677, 18.723]]}, "run_times": ["melt and quench of 2 cells with the learned potential PET-MAD, 64 runs (183 atoms): 2,363 to 5,221 s each on 4 vCPUs (AMD EPYC, Intel Xeon).", "r²SCAN relaxation in VASP, 128 runs (183 atoms): 1,918 to 6,652 s each on 16 vCPUs (AMD EPYC, Intel Xeon).", "HSE06 single point in VASP, 4 runs (183 atoms): 1,917 to 3,871 s each on 16 vCPUs (AMD EPYC)."]}